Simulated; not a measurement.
{"material": "amorphous SiO₂/largely crystalline HfO₂ with an oxide layer of Th", "family": "dipole layers between amorphous silica and largely crystalline hafnia", "design": {"dopant": "Th", "codopant": null, "share": 50}, "added_cations_1e14_per_cm2": {"Th": 7.26}, "method": "Learned potentials made this structure. NEP89 quenched the two films, and PET-MAD relaxed them, and then, with every mass set to 25 u, melted the middle of the stack at 5000 K, held it at 3200 K for 4.5 ps, cooled it to 1400 K in 9 ps and then to 100 K, and relaxed it. r²SCAN at 500 eV (PAW, Γ point, dipole correction) then relaxed it for up to 12 steps, towards 0.12 eV/Å. Atoms tagged 0 stayed where the potentials put them, and those tagged 2 moved as one body. The undoped stacks' and crystalline oxides' values were calculated beforehand in the DFT code, with the same PAW files. A threshold shift is the vacuum step of a blank, which is the same stack with a layer of HfO₂, less this stack's.", "check_against_measurements": "This method missed its check: for six elements, differences between mean shifts were 0.32 V off, where 0.25 was allowed and predicting no change gives 0.44. That supports a large change's direction, and not its size. The other quantities are unchecked. No measured shift was compared for Th.", "limits": "There is no silicon channel, gate metal or fixed charge, and the layer was put at the interface by hand. The potentials have no explicit long-range electrostatics. PET-MAD's energies favour large dipoles more than r²SCAN's do, so it probably exaggerates differences between layers. The slab's free faces can set its gap. The melt's height is fixed by an assumed volume for each oxide, which the added thickness mostly repeats.", "note": "This is one small glass. Its step scatters from glass to glass by 0.6 to 1.2 V, depending on the layer, so only the mean of many is a prediction. A state's shares are as the DFT code divides it among the atoms, and another division would give other shares.", "zero_of_the_shifts": "The blank only adds HfO₂ to HfO₂, which should shift nothing, yet its vacuum step lies 0.26 ± 0.05 V from that of the stack with no layer, for an unknown cause. So the zero of these shifts is unsure by about that much, and those from the blank were mostly more negative than the measured ones.", "threshold_shift_of_all_cells_V": {"mean": -0.469, "standard_error": 0.066, "cells": 127, "mean_from_the_stack_with_no_layer": -0.197}, "r2SCAN": {"vacuum_step_hafnia_less_silica_eV": 0.205, "slab_gap_eV": 3.371, "highest_filled_state_shares": {"O": 0.9, "Si": 0.0, "Hf": 0.01, "Th": 0.08}, "lowest_empty_state_shares": {"O": 0.65, "Si": 0.34, "Hf": 0.0, "Th": 0.01}, "threshold_shift_V": -2.204, "largest_force_left_eV_per_angstrom": 0.115, "dopants": {"Th": {"effective_coordination_number": 5.29, "oxygen_bond_angstrom": 2.328, "share_of_its_oxygens_on_Si": 0.32, "share_of_its_oxygens_on_Hf": 0.55}}, "Si_O_Si_bridges": 42, "oxygens_on_one_Si": 11, "O_O_bonds": 0}, "HSE06_on_that_structure": {"vacuum_step_hafnia_less_silica_eV": 0.129, "slab_gap_eV": 4.362}, "structure_from_the_learned_potentials": {"cell_angstrom": [10.5, 10.5, 30.0], "elements": "O O O O Si O O Si O O O Si O O Si O O Si O O O O O O O O O O Si O Si O Si O O Si O Si O O O O Si O Si O O Si O O Si Si Si O O Si O O O O O Si Si O Si Si O Si Si Si O O O O O O O O O O O Hf Hf O Hf Hf O O O O O O O O O O O O O Hf O Hf O Hf O O O Hf O O O O Hf O O O O O Hf O Hf O Hf Hf Hf Hf Hf Hf Hf Hf O O O Hf Hf O O Hf O O O Hf O Hf O O O O O O O Th O O O Th Th O Th O Th O Th O O Th Th O", "tags": "101111010100111100110011010010011000100010010101010101110000000101001001112111112221212111222121222222121211122211112212112111112122122222221112111111111111111111111111", "positions_angstrom": [[1.157, 2.025, 9.846], [8.316, 8.392, 5.542], [4.073, 4.865, 9.635], [1.778, 0.691, 11.98], [1.408, 2.204, 11.451], [9.394, 5.077, 12.34], [6.318, 6.711, 5.363], [6.952, 2.508, 17.0], [1.421, 1.264, 5.617], [7.575, 9.907, 12.602], [6.534, 1.057, 6.042], [5.37, 5.598, 6.055], [3.843, 9.966, 10.203], [4.659, 7.817, 11.629], [8.613, 9.171, 11.664], [9.288, 6.289, 10.02], [9.181, 1.003, 5.683], [1.27, 0.757, 8.914], [6.172, 1.783, 13.69], [7.835, 2.972, 11.958], [0.269, 9.429, 5.818], [5.67, 9.144, 5.85], [2.276, 7.052, 17.438], [3.397, 7.448, 9.303], [2.613, 5.385, 7.658], [4.912, 3.889, 11.988], [7.86, 4.992, 8.219], [8.038, 2.604, 7.4], [4.026, 3.622, 10.709], [3.978, 0.631, 5.818], [2.709, 4.539, 6.274], [7.066, 6.006, 11.425], [3.547, 8.364, 10.675], [3.137, 3.019, 6.571], [5.168, 0.045, 8.115], [8.206, 8.943, 8.442], [1.188, 9.895, 9.701], [0.126, 0.5, 6.201], [1.202, 4.577, 5.682], [2.591, 0.856, 7.987], [4.33, 0.659, 14.935], [9.595, 8.329, 7.864], [6.825, 8.054, 6.124], [2.578, 3.294, 11.45], [2.78, 1.459, 6.486], [4.306, 2.14, 9.803], [8.992, 4.563, 5.88], [8.616, 6.263, 11.499], [10.44, 6.802, 5.889], [6.477, 4.286, 14.039], [10.389, 5.257, 6.362], [1.156, 9.803, 11.34], [3.793, 6.082, 8.499], [10.128, 9.793, 11.794], [9.419, 3.689, 10.047], [7.277, 2.954, 13.51], [3.939, 5.173, 5.386], [8.042, 10.459, 7.877], [7.034, 8.044, 7.753], [0.086, 0.824, 7.813], [4.993, 6.322, 7.456], [9.786, 8.22, 6.248], [7.77, 4.099, 6.87], [8.208, 9.019, 10.068], [9.235, 4.966, 9.089], [4.203, 0.66, 9.234], [6.305, 4.276, 6.211], [5.329, 0.082, 6.492], [9.283, 3.579, 11.669], [7.97, 1.132, 6.765], [10.423, 5.112, 7.997], [2.149, 8.548, 11.555], [10.079, 5.171, 18.841], [7.101, 0.053, 20.202], [5.727, 7.015, 24.583], [10.147, 3.54, 20.882], [4.703, 3.624, 20.667], [9.7, 1.708, 18.985], [4.616, 0.1, 21.004], [7.322, 3.436, 20.818], [8.489, 1.764, 22.82], [1.769, 8.761, 24.209], [4.356, 0.012, 23.11], [7.079, 2.211, 18.633], [9.603, 3.514, 23.11], [6.032, 5.208, 20.542], [5.768, 5.258, 22.627], [8.208, 6.645, 16.724], [3.652, 5.575, 14.09], [9.742, 10.49, 21.055], [8.169, 7.01, 24.635], [2.917, 0.011, 24.633], [3.24, 5.262, 22.821], [4.71, 1.572, 18.876], [0.476, 7.014, 24.581], [5.522, 3.183, 16.582], [5.727, 3.511, 24.584], [0.519, 8.76, 22.624], [2.917, 3.511, 24.637], [1.769, 5.261, 24.209], [8.168, 0.011, 24.633], [7.021, 8.76, 24.21], [8.391, 9.336, 15.729], [1.77, 1.759, 24.209], [1.598, 10.201, 20.281], [0.518, 5.262, 22.623], [2.261, 2.073, 19.665], [0.156, 8.753, 20.448], [4.474, 6.8, 21.0], [3.24, 1.763, 22.82], [8.491, 8.761, 22.82], [8.489, 5.262, 22.819], [6.855, 6.812, 18.11], [4.968, 5.813, 18.608], [3.021, 4.793, 16.52], [6.827, 7.672, 14.276], [8.168, 3.513, 24.636], [5.767, 1.753, 22.627], [3.34, 6.993, 19.261], [0.517, 1.753, 22.625], [2.658, 6.858, 15.382], [6.894, 7.147, 20.194], [7.02, 1.76, 24.211], [5.942, 8.947, 20.352], [3.268, 0.203, 19.304], [0.58, 5.496, 20.556], [0.506, 1.551, 20.479], [8.682, 3.54, 19.203], [4.354, 3.513, 23.113], [6.035, 1.783, 20.439], [2.917, 7.011, 24.634], [5.768, 8.759, 22.626], [3.872, 8.354, 15.185], [9.606, 0.012, 23.108], [7.02, 5.261, 24.211], [3.24, 8.762, 22.82], [0.477, 3.513, 24.579], [4.355, 7.013, 23.11], [5.727, 0.013, 24.582], [0.476, 0.012, 24.581], [8.413, 3.284, 16.984], [1.06, 5.289, 17.416], [8.963, 7.653, 12.283], [9.606, 7.012, 23.108], [7.063, 1.014, 16.342], [2.16, 2.24, 14.677], [6.756, 8.811, 18.265], [0.269, 5.577, 15.651], [4.219, 8.811, 19.179], [0.075, 2.72, 12.187], [8.636, 2.683, 14.321], [9.2, 7.43, 15.02], [2.714, 0.078, 17.429], [9.846, 8.837, 18.656], [1.133, 3.32, 17.386], [3.604, 3.485, 18.311], [2.272, 10.313, 15.395], [1.654, 7.315, 20.323], [6.367, 10.037, 14.598], [7.355, 5.048, 18.939], [10.462, 2.719, 15.542], [9.756, 6.953, 21.026], [8.532, 10.354, 17.89], [1.093, 8.114, 14.934], [2.259, 5.074, 19.363], [5.546, 6.25, 13.052], [4.265, 3.065, 14.525], [0.106, 0.646, 16.094]]}, "structure_after_r2SCAN": {"cell_angstrom": [10.5, 10.5, 30.0], "elements": "O O O O Si O O Si O O O Si O O Si O O Si O O O O O O O O O O Si O Si O Si O O Si O Si O O O O Si O Si O O Si O O Si Si Si O O Si O O O O O Si Si O Si Si O Si Si Si O O O O O O O O O O O Hf Hf O Hf Hf O O O O O O O O O O O O O Hf O Hf O Hf O O O Hf O O O O Hf O O O O O Hf O Hf O Hf Hf Hf Hf Hf Hf Hf Hf O O O Hf Hf O O Hf O O O Hf O Hf O O O O O O O Th O O O Th Th O Th O Th O Th O O Th Th O", "tags": "101111010100111100110011010010011000100010010101010101110000000101001001112111112221212111222121222222121211122211112212112111112122122222221112111111111111111111111111", "positions_angstrom": [[1.151, 2.04, 9.818], [8.316, 8.392, 5.542], [4.11, 4.846, 9.574], [1.874, 0.7, 11.866], [1.489, 2.227, 11.409], [9.406, 5.06, 12.344], [6.318, 6.711, 5.363], [7.14, 1.807, 16.995], [1.421, 1.264, 5.617], [7.675, 9.859, 12.508], [6.534, 1.057, 6.042], [5.37, 5.598, 6.055], [3.947, 9.908, 10.25], [4.677, 7.697, 11.676], [8.73, 9.118, 11.616], [9.289, 6.282, 10.009], [9.181, 1.003, 5.683], [1.27, 0.757, 8.914], [6.317, 1.572, 13.76], [7.904, 2.873, 11.974], [0.269, 9.429, 5.818], [5.67, 9.144, 5.85], [2.436, 6.199, 17.35], [3.409, 7.438, 9.316], [2.613, 5.385, 7.658], [5.115, 3.814, 11.823], [7.86, 4.992, 8.219], [8.038, 2.604, 7.4], [4.12, 3.601, 10.643], [3.978, 0.631, 5.818], [2.709, 4.539, 6.274], [7.078, 6.001, 11.444], [3.61, 8.308, 10.718], [3.137, 3.019, 6.571], [5.168, 0.045, 8.115], [8.206, 8.943, 8.442], [1.265, 9.865, 9.649], [0.126, 0.5, 6.201], [1.202, 4.577, 5.682], [2.591, 0.856, 7.987], [4.514, -0.126, 14.642], [9.595, 8.329, 7.864], [6.825, 8.054, 6.124], [2.667, 3.302, 11.372], [2.78, 1.459, 6.486], [4.346, 2.112, 9.755], [8.992, 4.563, 5.88], [8.622, 6.249, 11.494], [10.44, 6.802, 5.889], [6.536, 4.104, 14.052], [10.389, 5.257, 6.362], [1.232, 9.808, 11.286], [3.793, 6.082, 8.499], [10.205, 9.816, 11.717], [9.426, 3.695, 10.058], [7.372, 2.781, 13.549], [3.939, 5.173, 5.386], [8.042, 10.459, 7.877], [7.034, 8.044, 7.753], [0.086, 0.824, 7.813], [4.993, 6.322, 7.456], [9.786, 8.22, 6.248], [7.77, 4.099, 6.87], [8.245, 8.997, 10.046], [9.235, 4.966, 9.089], [4.259, 0.611, 9.286], [6.305, 4.276, 6.211], [5.329, 0.082, 6.492], [9.319, 3.55, 11.688], [7.97, 1.132, 6.765], [10.423, 5.112, 7.997], [2.199, 8.549, 11.57], [10.243, 4.332, 18.762], [7.179, -0.83, 20.171], [5.837, 6.154, 24.496], [10.29, 2.682, 20.799], [4.834, 2.763, 20.575], [9.87, 0.852, 18.885], [4.692, -0.761, 20.913], [7.448, 2.581, 20.771], [8.599, 0.903, 22.734], [1.879, 7.9, 24.123], [4.466, -0.849, 23.023], [7.243, 1.367, 18.604], [9.713, 2.653, 23.023], [6.204, 4.347, 20.48], [5.878, 4.398, 22.54], [8.289, 5.866, 16.607], [3.619, 4.873, 13.925], [9.863, 9.633, 20.96], [8.279, 6.149, 24.549], [3.027, -0.849, 24.547], [3.35, 4.401, 22.735], [4.869, 0.697, 18.782], [0.586, 6.153, 24.495], [5.716, 2.499, 16.63], [5.837, 2.65, 24.498], [0.629, 7.899, 22.538], [3.027, 2.65, 24.55], [1.879, 4.4, 24.122], [8.278, -0.85, 24.547], [7.131, 7.9, 24.124], [8.598, 8.67, 15.847], [1.88, 0.898, 24.123], [1.703, 9.334, 20.094], [0.628, 4.401, 22.536], [2.399, 1.212, 19.558], [0.275, 7.894, 20.354], [4.608, 6.017, 20.917], [3.35, 0.902, 22.734], [8.601, 7.9, 22.734], [8.599, 4.402, 22.733], [7.014, 5.943, 18.064], [5.134, 4.975, 18.561], [3.263, 3.94, 16.402], [7.007, 7.33, 14.12], [8.278, 2.652, 24.55], [5.877, 0.893, 22.541], [3.473, 6.135, 19.173], [0.627, 0.892, 22.539], [2.622, 6.04, 15.267], [7.034, 6.288, 20.169], [7.13, 0.899, 24.125], [5.978, 8.044, 20.299], [3.38, -0.658, 19.118], [0.724, 4.657, 20.486], [0.654, 0.677, 20.384], [8.861, 2.695, 19.155], [4.464, 2.652, 23.027], [6.141, 0.926, 20.386], [3.027, 6.15, 24.548], [5.878, 7.898, 22.54], [3.927, 7.436, 14.904], [9.716, -0.848, 23.021], [7.13, 4.4, 24.125], [3.35, 7.901, 22.733], [0.587, 2.653, 24.492], [4.465, 6.153, 23.024], [5.837, -0.848, 24.496], [0.586, -0.849, 24.495], [8.607, 2.542, 16.994], [1.226, 4.446, 17.372], [9.102, 7.626, 12.216], [9.716, 6.151, 23.021], [7.267, 0.344, 16.301], [2.374, 1.743, 14.482], [6.784, 7.936, 18.257], [0.574, 4.821, 15.56], [4.286, 7.96, 19.068], [0.171, 2.744, 12.179], [8.775, 2.552, 14.292], [9.311, 6.843, 14.998], [2.867, -0.668, 17.228], [9.893, 7.983, 18.606], [1.306, 2.504, 17.237], [3.772, 2.62, 18.282], [2.478, 9.53, 15.125], [1.78, 6.46, 20.224], [6.577, 9.642, 14.48], [7.545, 4.215, 18.909], [10.7, 2.053, 15.305], [9.887, 6.086, 20.942], [8.472, 9.526, 18.026], [1.153, 7.405, 14.832], [2.407, 4.223, 19.276], [5.505, 5.998, 13.084], [4.331, 2.714, 14.544], [0.441, -0.06, 15.347]]}, "run_times": ["melt and quench of 2 cells with the learned potential PET-MAD, 64 runs (168 atoms): 2,776 to 5,001 s each on 4 vCPUs (AMD EPYC, Intel Xeon).", "r²SCAN relaxation, 127 runs (168 atoms): 162 to 802 s each on 16 vCPUs (AMD EPYC, Intel Xeon).", "HSE06 single point, 4 runs (168 atoms): 509 to 933 s each on 16 vCPUs (AMD EPYC, Intel Xeon)."]}